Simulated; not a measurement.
{"formula": "BiOCl", "space_group": "P4/nmm", "property": "relaxed structure and ground state", "method": {"name": "PBE", "program": "VASP 6.6.1", "in_general": "The crystal is relaxed with density functional theory in VASP, a plane-wave PAW code, using PBE, a GGA functional, with spin. DFT starts from a learned potential's guess (PET-MAD or PET-OMat) where that lies near the starting structure, and from the starting structure too where the guess goes far. A few collinear magnetic orders are tried wherever a moment survives, and the relaxation keeps the starting symmetry unless such an order lowers it. All this is at 0 K, for perfectly ordered crystals, without zero-point energy, spin–orbit coupling, a Hubbard U or long-range dispersion forces. VASP gives the energies, forces and stresses, and our own optimiser moves the atoms and the cell, with the stress corrected for the finite cutoff.", "caveats": ["Spin–orbit coupling, which is left out, may narrow this gap. In our tests on 266 insulators with bismuth, pooled over methods from PBE and r²SCAN to hybrids and G₀W₀, it took 0.45 eV off the gap in the median, and up to 1.7."]}, "structure": {"origin_choice": 2, "cell": {"a": 3.911, "c": 8.156}, "sites": [["Bi", "2c", 0.25, 0.25, 0.1568], ["O", "2a", 0.75, 0.25, 0], ["Cl", "2c", 0.25, 0.25, 0.6723]], "relaxed_in": "PBE", "starting_structure": "a measured one from the Crystallography Open Database", "before_relaxation": {"space_group": "P4/nmm", "origin_choice": 2, "cell": {"a": 3.886, "c": 7.349}, "sites": [["Bi", "2c", 0.25, 0.25, 0.171], ["O", "2a", 0.75, 0.25, 0], ["Cl", "2c", 0.25, 0.25, 0.6472]]}}, "values": {"volume_Å3_per_atom": 20.79, "density_g_per_cm3": 6.93, "formation_energy_eV_per_atom": -1.254, "band_gap_eV": 2.62, "least_direct_gap_eV": 3.07, "magnetic_order": "none"}, "measured": ["Measured at an unlisted temperature: a = 3.886 Å and c = 7.349 Å (Biswas et al., Crystal Growth & Design, 2013; COD 4509949). The relaxed volume is 12.4% larger. In the measured cell, the relaxed fractional coordinates put every atom within 0.19 Å of its measured place."], "notes_on_the_results": {"notes": ["Relaxed BiOCl: space group P4/nmm, 6 atoms in the primitive cell, 20.79 Å³ per atom, 6.93 g/cm³", "Neighbours: Bi has 4 O at 2.34 Å and 4 Cl at 3.10 Å. O has 4 Bi at 2.34 Å. Cl has 4 Bi at 3.10 Å. The shortest Bi–Bi distance is 3.77 Å.", "The strongest bonds, judged by their lengths, form layers, and the shortest contact between those is Cl–Cl at 3.94 Å.", "Formation energy: −1.254 eV per atom, from rhombohedral Bi (space group R-3m), O₂ molecules and Cl₂ molecules.", "Magnetism: no moments survive from a start with parallel spins.", "Band gap (PBE): 2.62 eV, indirect, from a point near k = (0.42, 0, 0.5) to Z. The least direct gap is 3.07 eV, at Z. Spin–orbit coupling, which is left out, may narrow this gap. In our tests on 266 insulators with bismuth, pooled over methods from PBE and r²SCAN to hybrids and G₀W₀, it took 0.45 eV off the gap in the median, and up to 1.7. Here k is in the reciprocal axes of the conventional cell."]}, "run_times": {"this_calculation": ["VASP, PBE single point (6 atoms, 75 k-points, spin-polarised, light settings): 17 s on 16 vCPUs (AMD EPYC).", "The learned potential PET-OMat, finite-difference Hessian to precondition DFT's relaxation, 3 runs (6 atoms): 9 to 10 s each on 4 vCPUs, summing to 28 s.", "VASP, PBE relaxation, 3 runs (6 atoms): from 41 s (75 k-points, 4 steps) to 85 s (75 k-points, 8 steps) on 16 vCPUs, summing to 3.3 min.", "VASP, PBE single point with band energies (6 atoms, 64 k-points, bands at 87 k-points): 37 s on 16 vCPUs (AMD EPYC).", "Together these used 69 vCPU-minutes."]}}